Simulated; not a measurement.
{"formula": "CaAuBi", "space_group": "F-43m", "property": "surface energy and work function", "of": {"face": "(1 0 0)", "termination": "half a plane of Au, with CaBi at 1.72 Å beneath it as cut"}, "method": {"name": "r²SCAN+rVV10 on a slab", "program": "dft", "known_error": "In our r²SCAN tests, work functions were 0.2 eV too low on average and up to 0.7 (37 faces of 16 crystals), and five elements' mean surface energies within 21% of measurement; compounds' are untested."}, "notes": ["The surface stress is rough: in our test on one face of a metal, it went from 0.8 to 1.9 N/m with the mesh and the thickness.", "The cut leaves half of one plane on each side, and a face that ends in a whole plane can have very different values.", "The cut breaks 8.5 Au–Bi (2.97 Å), 8.5 Ca–Au (2.97 Å) and 8.5 Ca–Bi (3.43 Å) bonds per nm², for the two new faces together.", "The slab is bare and stoichiometric. A learned potential (PET-OMat) chose its cut and starting positions, from which r²SCAN+rVV10 relaxed it. A reconstruction may have been missed, and no other thickness was tried.", "The values leave out spin–orbit coupling."], "caution": "The crystal's structure or ground state is in some doubt; see the notes after the results.", "structure": {"cell": {"a": 6.866}, "sites": [["Ca", "4a", 0, 0, 0], ["Au", "4c", 0.25, 0.25, 0.25], ["Bi", "4b", 0.5, 0.5, 0.5]], "relaxed_in": "r²SCAN+rVV10", "starting_structure": "a measured one from the Crystallography Open Database", "slab": {"atoms": 30, "thickness_A": 17.2, "surface_cell": {"a": 6.87, "b": 6.87, "gamma": 90.0}}}, "values": {"surface_energy_J_per_m2": 0.83, "work_function_eV": 3.65, "tensile_surface_stress_averaged_over_directions_N_per_m": -0.3, "outer_atoms_move_out_from_slab_middle_A": {"Au": -0.74}}, "ground_state": {"method": "r²SCAN+rVV10", "program": "dft", "energy_above_hull_meV_per_atom": 0, "magnetic_order": "none"}, "notes_on_the_results": {"notes": ["The remaining notes are on the crystal's structure and ground state.", "Learned potentials relaxed some other structures of this formula and put them higher, and DFT didn't calculate them, so one may still be lower."]}, "run_times": {"this_property": ["The learned potential PET-OMat, first guess at the structure, which DFT may not use (3 atoms): 7 s on 4 vCPUs (AMD EPYC).", "The learned potential PET-OMat, screening and relaxations of candidate slabs, 3 runs (at most 112 atoms): from 22 s (1 face) to 2.1 min (8 faces) on 16 vCPUs, summing to 3.1 min.", "r²SCAN+rVV10 relaxation in a fixed cell, 4 runs (cell with vacuum): from 18 s (12 atoms, 64 k-points, 4 steps) to 2.3 min (36 atoms, 24 k-points, 6 steps) on 16 vCPUs (AMD EPYC), summing to 4.5 min.", "r²SCAN+rVV10 single point, 5 runs: from 15 s (12 atoms, 144 k-points, cell with vacuum) to 1.9 min (36 atoms, 48 k-points, cell with vacuum) on 16 vCPUs (AMD EPYC), summing to 4.5 min.", "r²SCAN+rVV10 single point, 3 runs: from 36 s (3 atoms, 2,448 k-points) to 77 s (3 atoms, 2,592 k-points) on 4 vCPUs (AMD EPYC), summing to 2.9 min.", "Together these used 3.4 vCPU-hours.", "These runs were for 4 cuts of its faces together."]}}